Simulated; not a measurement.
{"formula": "BaF2", "space_group": "Fm-3m", "property": "point defect", "of": {"defect": "interstitial H"}, "method": {"name": "r²SCAN supercell at one k-point, searched from several starting structures in PBEsol, relaxed in VASP, given its energies by single points in our DFT code, corrected for its size, and set against HSE06's band edges", "program": "VASP 6.6.1 for the supercells' structures, with our DFT code for their energies, our DFT code for the band edges and the permittivity, and pydefect 0.10.1 for the correction", "known_error": "Hydrogen's levels were 0.07 eV from measured ones on average in eight semiconductors, though in wide gaps it came out deep where a shallow state is also seen; formation energies were 0.5 eV off for Schottky and Frenkel pairs, nearly all in halides, and a like calculation of neutral oxygen vacancies was 0.8 eV off. All those tests but the oxygen vacancies' had VASP's energies for the supercells, and not our DFT code's. The cells weren't relaxed again in our DFT code, which would usually change the energies only slightly. A capture's relaxation and emission peak are more sensitive to that."}, "notes": ["Charges from +1 to −1 were calculated, in a supercell of 48 atoms whose images lie 10.7 Å apart. There, at one mean-value k-point, away from Γ, VASP relaxed nine defect structures with PBEsol, and then, with r²SCAN, the best at each charge that the defect held. A relaxation stops, often at its first step in the second functional, once it is predicted to gain under 4 meV more in the first or 8 meV in the second, and that gain is counted. One that runs out of steps may have up to 50 meV left. The size correction (after Kumagai and Oba) uses a static permittivity of 7.7.", "The remaining notes are on the crystal's structure and ground state.", "The gap of a halide in r²SCAN is typically 25 to 35% too narrow, by our tests."], "caution": "Some of these results are doubtful; see the notes after them.", "values": {"host_band_gap_eV": 8.77, "stable_charges": [1, -1], "transition_levels": [{"charges": "+1/-1", "above_valence_band_eV": 5.64, "below_conduction_band_eV": 3.13}], "formation_energy_with_fermi_level_at_valence_band_top_eV": {"+1": -3.13, "0": 2.96, "-1": 8.14}, "formation_energy_with_fermi_level_in_mid_gap_eV": 1.25, "growth_for_these_energies": {"favours_the_defect": "most", "chemical_potentials_from_elements_at_0_K_eV": {"H": -0.71}, "in_equilibrium_with": ["H₂ gas at 1000 K and 1 bar"]}, "capture_of_a_carrier": {"charge_before": -1, "captures": "hole", "zero_phonon_line_eV": 5.19, "relaxation_energy_eV": 1.59, "mean_phonon_energy_meV": 31, "huang_rhys_factor": null, "classical_barrier_to_nonradiative_capture_eV": null, "emission_peak_if_radiative_eV": 3.59, "emission_width_at_300_K_eV": 0.71}}, "structure": {"cell": {"a": 6.194}, "sites": [["Ba", "4a", 0, 0, 0], ["F", "8c", 0.25, 0.25, 0.25]], "relaxed_in": "r²SCAN", "starting_structure": "a measured one from the Crystallography Open Database"}, "ground_state": {"method": "r²SCAN", "program": "our DFT code", "energy_above_hull_meV_per_atom": 0, "magnetic_order": "none"}, "notes_on_the_results": {"notes": ["Aligned by the mean electrostatic potential, HSE06's valence-band top lies 1.02 eV below r²SCAN's, and its conduction-band bottom 0.39 eV above r²SCAN's, whose gap is 7.35 eV with the supercell's settings. Unless it is said below, a deep level stays put while those edges move, so its depth changes by that edge's shift.", "The formation energies and levels are from single points in our DFT code with r²SCAN, at the same k-point, on the structures that VASP relaxed: the perfect cell's and the defect's at charges of +1, 0 and −1. The elements' energies are our DFT code's too, as the chemical potentials are. The structures, the spins, the orbitals that decide which states count and the relaxation that follows a capture are VASP's. So are r²SCAN's own gap and band edges above, and the energy by which the perfect crystal traps a carrier, which therefore compares only roughly with the energies here.", "The level (+1/−1) takes more than one electron at once (negative U), and there the charge 0 lies 0.45 eV higher.", "At a charge of +1, it has 2 F at 1.14 Å. At a charge of −1, it has 8 F at 2.80 Å and 6 Ba at 2.97 Å.", "At a charge of −1 the defect can capture a hole from the valence-band top, which frees 5.19 eV. The atoms then move, by 3.9 amu^½ Å in mass-weighted distance, and give 1.59 eV to phonons, so the emission peaks at 3.59 eV. Of that relaxation, 0.65 eV is the correction for the cell's size, mostly for the ions' polarisation beyond it. The motion and its forces are only those within the cell. By the forces that set off that motion, the phonons' mean energy is 31 meV. That makes the band 0.52 eV wide at half its height in the cold, and 0.71 eV at 300 K. The classical barrier to capture and the Huang–Rhys factor are too sensitive to the small forces that were left on the initial structure to be given. Any error in HSE06's gap passes into these energies. This capture is at the level (0/−1), 5.19 eV above the valence-band top and 3.58 eV below the conduction-band bottom. That isn't among the levels above, since the state at a charge of 0 misses being stable by 0.45 eV where it comes nearest. In that state, with one unpaired electron and 76% of the atoms' spin on one H, it has 8 F at 2.69 Å and 6 Ba at 3.10 Å. Stiff modes rule the phonons' mean energy, so a Huang–Rhys factor made from it would be a lower bound. The hole is taken from its band's edge, though by this method it first traps itself in this crystal, by 1.61 eV, which would lower the zero-phonon line by as much. In our tests in GaN, this method's emission peaks were 0.15 to 0.9 eV too low.", "H₂ is taken as no richer than at 1000 K and 1 bar, and all else is at 0 K. Steam and hydrogen's other gaseous compounds are counted only as solids at 0 K, so in a crystal that hydrogen reduces easily the true formation energy is higher. With the Fermi level less than 3.13 eV above the valence-band top, or less than 0.62 eV below the conduction-band bottom, its energy is below zero, so it would form until it had pushed the Fermi level back.", "Only the nearest neighbours are listed, so longer bonds may be left out. HSE06 often makes so wide a gap too narrow, by a few tenths of an eV or, in the widest, by over 2 eV, so levels may lie further from one edge or both than is given, and one just inside the true gap may be missed. The edges' error also passes into the formation energies of charged states, and of those with a shallow or localised carrier."]}, "run_times": {"this_property": ["Our DFT code, r²SCAN single point, 5 runs: from 4 s (3 atoms, 6×6×6 k-mesh) to 71 s (49 atoms, 1 k-point, spin-polarised) on 4 vCPUs, summing to 2.6 min.", "Our DFT code, HSE06 single point with band energies (3 atoms, 5×5×5 k-mesh, bands at 2 k-points): 8 s on 16 vCPUs (AMD EPYC).", "Our DFT code, r²SCAN single point with band energies (3 atoms, 7×7×7 k-mesh, bands at 4 k-points): 4 s on 4 vCPUs (AMD EPYC).", "Our DFT code, r²SCAN DFPT Γ-point phonons, permittivity and Born charges with their ground state (3 atoms, 6×6×6 k-mesh, further k-points of its own for the field's response): 9 s on 4 vCPUs (AMD EPYC).", "pydefect, finite-size charge corrections, 10 runs: 2 to 3 s each on 4 vCPUs, summing to 24 s.", "Its runs, timed or not, include those on the perfect crystal, and any on an element, but not those behind its hull of competing phases."]}}